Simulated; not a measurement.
{"formula": "HoCu3Mn4O12", "space_group": "Im-3", "property": "relaxed structure and formation energy", "method": {"name": "r²SCAN+U (U = 1.7 eV on Mn)", "program": "our DFT code", "known_error": "On oxides and halides with a U in our tests, it missed measured formation enthalpies by 0.03 eV per atom and volumes by 1% on average. Its competing phases and elements may have used one too. Put on one zero, their energies agreed within 0.13 meV per atom in nine of ten, but about one magnetic run in fifty ended in another state."}, "notes": ["A learned potential took the relaxation's first steps, and DFT finished it. No distortion of lower symmetry was looked for, except any that an order of spins or orbitals brings, so the crystal may be unstable against one.", "The hull is built from a list of measured and predicted phases of these elements, in the same method. Most of those were relaxed by a learned potential and then loosely by DFT, which in a few left the potential's cell as it was.", "The energies of the metals with a U, and of O₂, F₂ and Cl₂, each have a shift that is fitted to measured formation enthalpies.", "The states at the Fermi level are averaged over about 0.1 eV.", "Our list of phases has no other structure of this formula, so none was compared.", "Ho is calculated as trivalent, with its 4f electrons held in the core, so their moment and levels are left out. Its PAW file is pslibrary's, regenerated with an added f projector that was set by agreement with VASP.", "r²SCAN+U can choose the wrong magnetic order, or give one to a crystal that really has none."], "caution": "Some of these results are doubtful; see the notes after them.", "structure": {"cell": {"a": 7.247}, "sites": [["Ho", "2a", 0, 0, 0], ["Cu", "6b", 0, 0.5, 0.5], ["Mn", "8c", 0.25, 0.25, 0.25], ["O", "24g", 0, 0.1767, 0.2973]], "relaxed_in": "r²SCAN+U (U = 1.7 eV on Mn)", "before_relaxation": {"source": "a calculated one from the Materials Project", "space_group": "Im-3", "cell": {"a": 7.423}, "sites": [["Ho", "2a", 0, 0, 0], ["Cu", "6b", 0, 0.5, 0.5], ["Mn", "8c", 0.25, 0.25, 0.25], ["O", "24g", 0, 0.1691, 0.3013]]}}, "values": {"formation_energy_eV_per_atom": -1.871, "energy_above_hull_meV_per_atom": 12, "band_gap_eV": 0.0, "states_at_fermi_level_per_eV_per_atom": 0.17, "unenhanced_sommerfeld_coefficient_mJ_per_K2_per_mol_of_atoms": 0.4, "density_g_per_cm3": 6.69, "volume_Å3_per_atom": 9.52, "magnetic_order_without_4f_moments": "ferrimagnetic", "kind_of_order_is_decided_in_this_method": true, "net_moment_without_4f_moments_μB_per_formula_unit": 10.0, "dimensions_of_bonding": 3, "is_polar": false, "nearest_neighbours_Å": {"Mn–O": 1.92, "Cu–O": 1.95, "Ho–O": 2.51}, "neighbours": {"Ho": "12 O at 2.51 Å [HoO₁₂ icosahedron]", "Cu": "8 O (4 at 1.95 and 4 at 2.77 Å) [CuO₄ square, angles 82 to 98°; 4 more O at 3.18 Å]", "Mn": "6 O at 1.92 Å [MnO₆ octahedron]", "O": "2 Mn at 1.92 Å, 2 Cu at 1.95 and 2.77 Å and 1 Ho at 2.51 Å"}, "shortest_distances_of_other_pairs_Å": {"Ho–Mn": 3.14, "Cu–Mn": 3.14, "Ho–Cu": 3.62, "Cu–Cu": 3.62, "Mn–Mn": 3.62}, "lowest_mixture_of_other_formulas": [{"formula": "HoMn2O5", "space_group": "Pbam", "share_of_atoms": 0.4, "formation_energy_eV_per_atom": -2.697, "structure_is_from": "the Materials Project"}, {"formula": "CuO", "space_group": "C2/c", "share_of_atoms": 0.3, "formation_energy_eV_per_atom": -0.845, "structure_is_from": "the Materials Project"}, {"formula": "MnO2", "space_group": "P4_2/mnm", "share_of_atoms": 0.3, "formation_energy_eV_per_atom": -1.836, "structure_is_from": "the Materials Project"}], "energy_above_that_mixture_meV_per_atom": 12}, "notes_on_the_results": {"notes": ["Through its 12 O, Ho shares faces with 8 Mn, edges with 6 Cu, and corners with 12 Cu. Through its 8 O, Cu shares edges with 2 Ho, 4 Cu and 8 Mn, and corners with 4 Ho. Through its 6 O, Mn shares faces with 2 Ho, edges with 6 Cu, and corners with 6 Mn (Mn–O–Mn 142°).", "The formation energy is relative to hcp Ho (taken without spin, though weak 5d moments would lower that metal by about 20 meV per atom in r²SCAN with 4f frozen), fcc Cu, Mn's fitted energy and O₂'s fitted energy.", "The relaxed crystal is itself among the listed phases, one from the Materials Project, and the Materials Project or the COD lists a sample in its space group.", "Holding 4f in the core leaves false steps in formation energy from one lanthanide to the next. In our tests against measurement, and relative to La₂O₃, the sesquioxides in plain r²SCAN are bound too weakly by 0.4 eV for each Pr, 0.25 for Nd and 0.1 for Sm, and too strongly by up to 0.1 for Tb to Er and 0.2 for Tm. Gd's and Lu's, with 4f in the valence, are 0.15 and 0.2 too weak on that scale. The steps are smaller in alloys. The energy above the hull mostly cancels these steps. r²SCAN binds monovalent Cu in oxides too weakly against divalent Cu and the metal, by about 0.1 eV for each Cu atom in our test against measurement. So it makes Cu₂O unstable against CuO and Cu, though the real one is stable. A frozen 4f shell overstates the lanthanides' contraction.", "Occupations of the d shells' natural orbitals, out of 1 for each spin, with U = 1.7 eV on Mn: Mn, majority 0.99 × 3, 0.57 × 2 and minority 0.27 × 2, 0.13, 0.11 × 2.", "The electrons with a U may settle in several states, and this is the lowest that a search found in this cell.", "The crystal comes out as a metal with its U, which suits insulators: a U favours moments, and an order of charges or orbitals that would open a gap can be missed."]}, "run_times": {"relaxation_and_ground_state": ["The learned potential PET-OMat, first guess at the structure, which DFT may not use (20 atoms): 7 s on 4 vCPUs (AMD EPYC).", "Our DFT code, r²SCAN+U single point, 10 runs (20 atoms, spin-polarised): from 9 s (3×3×3 k-mesh, light settings) to 21 s (6×6×6 k-mesh, light settings) on 4 vCPUs (AMD EPYC), summing to 2.5 min.", "Our DFT code, r²SCAN+U single point, 14 runs (spin-polarised): from 14 s (20 atoms, 6×6×6 k-mesh, light settings) to 69 s (40 atoms, 108 k-points, light settings) on 16 vCPUs (AMD EPYC), summing to 7.1 min.", "Our DFT code, r²SCAN+U search for the lowest filling of the orbitals, 2 runs (20 atoms, 3×3×3 k-mesh, spin-polarised, light settings): 12 to 24 s each on 4 vCPUs (AMD EPYC).", "Our DFT code, r²SCAN+U single point, 4 runs (20 atoms, 4×4×4 k-mesh, spin-polarised): 50 to 63 s each on 4 vCPUs (AMD EPYC), summing to 3.6 min.", "Our DFT code, r²SCAN+U relaxation, 2 runs (20 atoms, 6×6×6 k-mesh, spin-polarised): 14 s (5 steps) and 16 s (6 steps) on 16 vCPUs (AMD EPYC).", "Our DFT code, r²SCAN+U single point with band energies, 3 runs (20 atoms, 8×8×8 k-mesh, spin-polarised): from 13 s (bands at 14 k-points) to 21 s (bands at 90 k-points) on 16 vCPUs (AMD EPYC), summing to 47 s.", "Together these used 2.7 vCPU-hours."]}}